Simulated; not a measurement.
{"material": "amorphous Al₈₆Mg₁₄ oxide", "family": "amorphous high-κ oxides", "design": {"base": "Al", "second": "Mg", "second_percent": 14, "third": null, "third_percent": 0, "fourth": null, "fourth_percent": 0, "nitrogen": 0}, "nominal_atomic_percent": {"Al": 35.39, "Mg": 5.76, "O": 58.85}, "method": "One cell of this glass, which learned potentials quenched from the melt and DFT then relaxed. One cell's values scatter about the glass's. Springs kept the hot anions from pairing. So fast a quench leaves more disorder than a real glass has, and the composition may really crystallise or unmix. VASP then calculated the cells in r²SCAN+rVV10 at one k-point, without spin. A learned potential proposes how the ions follow a strain or a field, and directions in which it slides are pinned. That can leave one cell's modulus a fifth too high. The moduli are Voigt's averages, an upper bound. Neighbours are counted within 1.32 times the cation's usual distance to its three nearest anions, and their means are over the cations. The mean bond length averages each kind of bond's median. The formation energy is from the elements' crystals and molecules, with no correction. The electrons' responses are plain r²SCAN's. The spectrum is of independent electrons on a finer mesh, with the empty bands raised by HSE06's shift. Tauc's line is fitted where α is 30,000 to 200,000 per cm, and no gap is given where it ends well below the cells' lowest transitions. The index is at 633 nm, from ε∞ in a finite field, with that spectrum's dispersion.", "check_against_measurements": {"summary": "Against measurements on dense films and bulk glasses of oxides and oxynitrides, this method's mean error, and its root-mean-square error in a change, were: density 1% low and 5% (45 cases); Young's modulus 18% low and 21% (29 cases); index 1% high and 3% (34 cases); dielectric constant κ 3% low and 37% (76 cases); Tauc gap 13% low and 23% (31 cases, and 1 with no value). Over amorphous materials of all sorts, they were 1% high and 2% for 50 bond lengths, and 1% high and 13% for 53 coordination numbers. No formation energy or thermal conductivity was compared.", "properties": {"density": {"bar": "met", "least_change_taken_as_resolved": "12%"}, "Young's modulus": {"bar": "missed, with an error in a change of 21% (23% among films), against a bar of 11% and 64% for predicting no change", "least_change_taken_as_resolved": "26%"}, "refractive index": {"bar": "missed, with an error in a change of 4.1% among films, against a bar of 3.5% and 19% for predicting no change", "least_change_taken_as_resolved": "7%"}, "dielectric constant κ": {"bar": "missed, with an error in a change of 37% (45% among films), against a bar of 15% and 90% for predicting no change", "least_change_taken_as_resolved": "57%"}, "Tauc gap": {"bar": "missed, with an error in a change of 23%, against a bar of 9% and 39% for predicting no change", "least_change_taken_as_resolved": "26%"}, "mean bond length": {"bar": "missed, with an error in a change of 2.7% among films, against a bar of 2% and 22% for predicting no change", "least_change_taken_as_resolved": "4%"}, "mean coordination number": {"bar": "missed, with an error in a change of 13% (15% among films), against a bar of 10% and 69% for predicting no change", "least_change_taken_as_resolved": "17%"}}}, "atoms_in_the_cell": {"Al": 36, "Mg": 6, "O": 60}, "density_g_per_cm3": 3.21, "youngs_modulus_gpa": 144.575, "mean_coordination": 4.548, "mean_bond_length_angstrom": 1.837, "formation_energy_ev_per_atom": -3.192, "static_dielectric_constant": 9.712, "refractive_index": 1.688, "tauc_gap_ev": 5.307, "bulk_modulus_gpa": 103.368, "shear_modulus_gpa": 57.059, "electronic_dielectric_constant": 2.805, "hse06_gap_between_levels_at_gamma_ev": 5.247, "failures": [], "structure_from_the_learned_potential": {"cubic_cell_side_angstrom": 10.247, "positions_angstrom": {"Al": [[9.181, 3.012, 3.818], [0.397, 5.243, 4.943], [9.454, 2.803, 6.943], [4.633, 9.38, 0.17], [0.811, 5.026, 8.074], [2.838, 6.506, 6.466], [1.284, 5.16, 1.065], [1.223, 1.365, 10.241], [8.951, 3.164, 0.843], [7.534, 4.569, 5.537], [9.375, 8.008, 9.129], [7.678, 5.755, 10.144], [6.95, 1.879, 6.62], [3.058, 3.091, 1.751], [7.439, 1.258, 2.394], [7.483, 5.216, 2.904], [2.033, 9.098, 8.424], [5.216, 6.537, 1.151], [2.166, 2.309, 7.782], [5.956, 6.657, 7.407], [5.771, 9.943, 7.703], [1.241, 8.69, 1.198], [4.452, 3.987, 6.435], [8.922, 6.522, 6.857], [2.731, 6.825, 9.701], [2.657, 6.726, 2.931], [2.281, 2.705, 4.582], [5.309, 0.165, 4.607], [1.095, 0.464, 6.027], [7.35, 8.602, 3.713], [9.847, 10.041, 3.384], [7.605, 8.655, 0.851], [5.342, 1.774, 0.341], [8.209, 0.98, 9.338], [2.948, 0.231, 2.532], [6.869, 3.816, 8.637]], "Mg": [[3.769, 4.124, 9.565], [9.714, 7.261, 3.579], [2.478, 8.925, 4.715], [5.167, 6.734, 4.498], [5.322, 3.179, 3.497], [8.72, 9.651, 6.472]], "O": [[9.928, 6.815, 5.471], [0.685, 8.696, 9.579], [8.014, 2.499, 8.074], [3.684, 0.091, 4.162], [6.214, 1.391, 3.68], [2.467, 7.268, 7.992], [7.422, 0.335, 7.627], [2.472, 8.614, 2.643], [8.4, 9.544, 9.823], [0.593, 3.399, 4.57], [2.429, 2.678, 0.16], [6.663, 5.548, 1.326], [1.005, 0.005, 4.355], [9.171, 1.368, 3.015], [5.488, 3.079, 9.375], [2.5, 2.007, 2.98], [7.19, 6.269, 6.175], [2.68, 4.743, 2.039], [7.896, 3.28, 2.394], [3.163, 8.648, 9.874], [4.241, 6.001, 10.064], [4.438, 6.664, 2.671], [4.375, 0.398, 1.362], [6.276, 4.782, 4.167], [3.15, 7.118, 4.854], [3.85, 3.525, 4.851], [1.878, 9.304, 6.657], [6.214, 3.613, 6.735], [8.157, 2.616, 5.414], [1.893, 0.767, 8.672], [1.841, 5.163, 9.531], [8.716, 9.278, 4.567], [10.173, 4.21, 1.438], [4.534, 5.788, 6.624], [8.503, 7.214, 0.266], [5.216, 0.333, 9.252], [8.163, 4.127, 9.885], [1.59, 5.249, 6.414], [9.849, 1.024, 6.699], [10.013, 8.711, 2.239], [5.881, 8.718, 4.587], [9.831, 6.242, 8.446], [9.057, 4.581, 6.648], [7.153, 1.495, 0.588], [7.403, 9.664, 2.284], [2.186, 1.807, 6.094], [1.054, 6.093, 3.473], [6.666, 5.657, 8.684], [9.693, 1.758, 10.194], [7.758, 7.015, 3.144], [0.637, 3.233, 7.953], [1.569, 0.23, 1.274], [1.715, 6.91, 1.033], [5.445, 8.276, 7.616], [8.62, 8.131, 7.549], [8.83, 4.806, 4.112], [5.497, 0.823, 6.269], [5.864, 8.163, 0.621], [3.455, 3.461, 7.748], [4.794, 2.969, 1.625]]}}, "structure_relaxed_by_dft": {"cubic_cell_side_angstrom": 10.242, "positions_angstrom": {"Al": [[9.182, 3.011, 3.816], [0.403, 5.243, 4.935], [9.444, 2.803, 6.957], [4.639, 9.376, 0.173], [0.816, 5.025, 8.071], [2.842, 6.501, 6.466], [1.279, 5.166, 1.069], [1.22, 1.361, 10.236], [8.946, 3.16, 0.846], [7.533, 4.566, 5.538], [9.373, 8.003, 9.125], [7.683, 5.746, 10.135], [6.946, 1.877, 6.613], [3.053, 3.087, 1.751], [7.433, 1.266, 2.396], [7.484, 5.209, 2.902], [2.04, 9.089, 8.422], [5.225, 6.532, 1.147], [2.166, 2.311, 7.782], [5.952, 6.653, 7.403], [5.763, 9.938, 7.697], [1.238, 8.687, 1.197], [4.453, 3.985, 6.434], [8.922, 6.521, 6.855], [2.736, 6.823, 9.696], [2.657, 6.728, 2.914], [2.282, 2.696, 4.581], [5.296, 0.171, 4.605], [1.09, 0.459, 6.027], [7.345, 8.602, 3.708], [9.837, 10.034, 3.375], [7.618, 8.651, 0.858], [5.338, 1.773, 0.343], [8.2, 0.98, 9.337], [2.946, 0.225, 2.529], [6.859, 3.809, 8.634]], "Mg": [[3.77, 4.124, 9.564], [9.71, 7.25, 3.577], [2.469, 8.913, 4.707], [5.16, 6.742, 4.485], [5.322, 3.187, 3.493], [8.708, 9.649, 6.467]], "O": [[9.923, 6.809, 5.467], [0.69, 8.685, 9.578], [8.002, 2.493, 8.073], [3.668, 0.091, 4.165], [6.205, 1.393, 3.679], [2.475, 7.262, 7.99], [7.414, 0.334, 7.621], [2.468, 8.61, 2.643], [8.4, 9.541, 9.816], [0.6, 3.397, 4.562], [2.425, 2.674, 0.16], [6.667, 5.537, 1.326], [0.995, 0.002, 4.354], [9.17, 1.371, 3.009], [5.476, 3.077, 9.374], [2.493, 2.003, 2.977], [7.191, 6.264, 6.177], [2.681, 4.74, 2.029], [7.89, 3.277, 2.396], [3.168, 8.643, 9.874], [4.247, 5.999, 10.057], [4.437, 6.66, 2.662], [4.37, 0.398, 1.362], [6.274, 4.788, 4.17], [3.155, 7.111, 4.854], [3.849, 3.519, 4.851], [1.87, 9.29, 6.655], [6.21, 3.611, 6.732], [8.153, 2.619, 5.409], [1.895, 0.764, 8.668], [1.843, 5.164, 9.529], [8.71, 9.276, 4.564], [10.152, 4.229, 1.441], [4.535, 5.781, 6.625], [8.505, 7.207, 0.265], [5.222, 0.331, 9.251], [8.153, 4.115, 9.881], [1.588, 5.248, 6.411], [9.842, 1.028, 6.699], [10.004, 8.699, 2.235], [5.875, 8.722, 4.582], [9.826, 6.236, 8.442], [9.05, 4.577, 6.649], [7.152, 1.499, 0.591], [7.411, 9.668, 2.284], [2.181, 1.803, 6.095], [1.061, 6.096, 3.467], [6.663, 5.651, 8.679], [9.693, 1.758, 10.188], [7.752, 7.013, 3.138], [0.638, 3.235, 7.951], [1.565, 0.229, 1.274], [1.725, 6.911, 1.031], [5.436, 8.271, 7.601], [8.617, 8.13, 7.547], [8.83, 4.805, 4.11], [5.49, 0.827, 6.267], [5.874, 8.16, 0.627], [3.449, 3.469, 7.745], [4.789, 2.962, 1.628]]}}, "run_times": ["melt and quench on the learned potential PET-MAD-S 1.6, 6 runs (100 to 102 atoms): 6,402 to 7,022 s each on 4 vCPUs (AMD EPYC).", "r²SCAN+rVV10 relaxation in VASP, 6 runs (100 to 102 atoms): 191 to 325 s each on 16 vCPUs (AMD EPYC, Intel Xeon).", "r²SCAN response to a field in VASP, 4 runs (102 atoms): 488 to 923 s each on 16 vCPUs (AMD EPYC).", "r²SCAN+rVV10 force constants in VASP, 4 runs (102 atoms): 385 to 574 s each on 16 vCPUs (AMD EPYC, Intel Xeon).", "r²SCAN+rVV10 elastic constants in VASP, 6 runs (100 to 102 atoms): 475 to 959 s each on 16 vCPUs (AMD EPYC, Intel Xeon).", "HSE06 levels in VASP, 4 runs (102 atoms): 101 to 184 s each on 16 vCPUs (AMD EPYC, Intel Xeon).", "r²SCAN optical spectrum in VASP, 4 runs (102 atoms): 350 to 486 s each on 16 vCPUs (AMD EPYC, Intel Xeon)."]}